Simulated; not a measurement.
{"formula": "MgCd2I6", "space_group": "C2/m", "property": "band gap", "method": {"name": "HSE06, without phonons or spin–orbit coupling, but for the values that name the coupling", "program": "dft", "known_error": "In our tests on 31 oxides and halides of Zn, Cd, Ga, In, Ge, Sn or Sb, HSE06's gap was nearly always narrower than the measured one, by 0.55 eV on average."}, "notes": ["The change that spin–orbit coupling makes to the gap is from HSE06 made self-consistent with it.", "Coordinates of k are in the reciprocal axes of the conventional cell."], "values": {"band_gap_eV": 3.14, "gap_type": "indirect", "valence_top_at": "zone-boundary point k = (0, 0, 0.5)", "conduction_bottom_at": "zone-boundary point k = (0.5, 0.5, 0)", "least_direct_gap_eV": 3.35, "least_direct_gap_at": "zone-boundary point k = (0.5, 0.5, 0)", "band_gap_with_spin_orbit_eV": 2.91, "least_direct_gap_with_spin_orbit_eV": 3.06}, "structure": {"cell": {"a": 18.419, "b": 4.216, "c": 8.462, "beta": 103.44}, "sites": [["Mg", "2a", 0, 0, 0], ["Cd", "4i", 0.3336, 0, 0.6674], ["I", "4i", 0.1637, 0, 0.0809], ["I", "4i", 0.1666, 0, 0.5828], ["I", "4i", 0.5008, 0, 0.7585]], "relaxed_in": "r²SCAN+rVV10", "starting_structure": "a calculated one from the Alexandria database"}, "ground_state": {"method": "r²SCAN+rVV10", "program": "dft", "energy_above_hull_meV_per_atom": 3, "band_gap_eV": 2.6, "band_gap_with_spin_orbit_eV": 2.4, "magnetic_order": "none"}, "run_times": {"this_property": ["HSE06 single point with band energies, 2 runs (9 atoms): 15 s (36 k-points, bands at 5 k-points) and 22 s (15 k-points, bands at 3 k-points) on 16 vCPUs.", "HSE06+SOC single point with band energies (9 atoms, 15 k-points, bands at 3 k-points): 73 s on 32 vCPUs (Intel Xeon).", "Together these used 49 vCPU-minutes."]}}